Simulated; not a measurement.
{"formula": "YPtSb", "space_group": "F-43m", "property": "point defect", "of": {"defect": "interstitial H"}, "method": {"name": "HSE06 supercell at one k-point, with the atoms held where r²SCAN left them after a search in PBEsol, and corrected for its size", "program": "VASP 6.6.1, with our DFT code for the band gap and the permittivities, our DFT code for the step to the valence-band top, and pydefect 0.10.1 for the correction", "known_error": "Hydrogen's levels were 0.09 eV from measured ones on average in eight semiconductors. Any check of this hybrid's levels against measurement, here or in the notes, used r²SCAN's step from the supercell's highest filled level to the valence-band top. None was repeated with the hybrid's own step, which is used here. That step is calculated in our DFT code, and is taken to be the same in VASP."}, "notes": ["Charges from +1 to −1 were calculated, in a supercell of 48 atoms whose images lie 11.4 Å apart. There, at one mean-value k-point, away from Γ, VASP relaxed eleven defect structures with PBEsol, and then, with r²SCAN, the best at each charge that the defect held. A relaxation stops, often at its first step in the second functional, once it is predicted to gain under 4 meV more in the first or 8 meV in the second, and that gain is counted. One that runs out of steps may have up to 50 meV left. The size correction (after Kumagai and Oba) uses a static permittivity of 19.3. Across a direct gap of only 0.46 eV that permittivity may be too large, and so the correction too small.", "Only its likeliest places were calculated, so a lower one may have been missed. Only the nearest neighbours are listed, so longer bonds may be left out.", "The remaining notes are on the crystal's structure and ground state.", "The ground state's two gaps alone don't show whether spin–orbit coupling has inverted the bands.", "With spin–orbit coupling a gap in r²SCAN is usually too narrow, unless the bands are inverted, so it needn't be nearer the real one than the gap without."], "caution": "The crystal's structure or ground state is in some doubt; see the notes after the results.", "structure": {"cell": {"a": 6.585}, "sites": [["Y", "4a", 0, 0, 0], ["Pt", "4c", 0.25, 0.25, 0.25], ["Sb", "4b", 0.5, 0.5, 0.5]], "relaxed_in": "r²SCAN", "starting_structure": "a measured one from the Crystallography Open Database"}, "values": {"host_band_gap_eV": 0.79, "stable_charges": [1, -1], "transition_levels": [{"charges": "+1/-1", "above_valence_band_eV": 0.13, "below_conduction_band_eV": 0.66}]}, "ground_state": {"method": "r²SCAN", "program": "our DFT code", "energy_above_hull_meV_per_atom": 0, "magnetic_order": "none"}, "notes_on_the_results": {"notes": ["VASP then ran HSE06 on two of the defect's structures and on the perfect cell, with the atoms held. Those are the states that were stable in r²SCAN or might become so, and the hybrid hasn't tested any other charge. The valence-band top is the perfect cell's highest level, moved by HSE06's own step from its k-point to the true top, and the gap of 0.8 eV is HSE06's by our DFT code. These values leave out spin–orbit coupling, which narrows the ground state's gap by 0.21 eV. The step from the perfect cell's highest filled level to the valence-band top is 0.64 eV, by two HSE06 runs in our DFT code on r²SCAN's structures: the perfect supercell at its one k-point, and the crystal's own cell on a k-mesh. Having only one k-point shifts that level, usually downwards through the exact exchange, and counting the step from it cancels that error.", "As the Fermi level rises through the gap, the defect's charge goes from +1 to −1. (+1/−1) lies 0.13 eV above the valence-band top and 0.66 eV below the conduction-band bottom. It takes more than one electron at once (negative U), and there the charge 0 lies 0.12 eV higher by a hydrogen-like estimate.", "Counting from the valence-band top, the study from r²SCAN's energies, in the same gap, has (+1/−1) at 0.21 eV.", "At a charge of +1, it has 1 Pt at 1.65 Å. At a charge of −1, it has 4 Y at 2.65 to 2.70 Å and 4 Sb at 2.90 to 2.93 Å.", "The remaining notes are on the crystal's structure and ground state.", "Without spin–orbit coupling, a narrow gap in r²SCAN of a compound of Sb, Te, Hg or Tl can be too wide as well as too narrow."]}, "run_times": {"this_property": ["Our DFT code, r²SCAN single point (3 atoms, 5×5×5 k-mesh): 6 s on 4 vCPUs (AMD EPYC).", "Our DFT code, HSE06 single point (3 atoms, 6×6×6 k-mesh): 9 s on 16 vCPUs (AMD EPYC).", "Our DFT code, r²SCAN single point with band energies (3 atoms, 7×7×7 k-mesh, bands at 4 k-points): 5 s on 4 vCPUs (AMD EPYC).", "Our DFT code, r²SCAN DFPT Γ-point phonons, permittivity and Born charges with their ground state (3 atoms, 8×8×8 k-mesh, further k-points of its own for the field's response): 38 s on 4 vCPUs (AMD EPYC).", "pydefect, finite-size charge corrections, 13 runs: 2 to 3 s each on 4 vCPUs, summing to 28 s.", "Our DFT code, HSE06 single point of the perfect supercell for the step to the valence-band top (48 atoms, 1 k-point): 50 s on 16 vCPUs (Intel Xeon).", "Our DFT code, HSE06 single point with band edges for the step to the valence-band top (3 atoms, 392 k-points): 39 s on 16 vCPUs (Intel Xeon).", "Its runs, timed or not, include those on the perfect crystal, and the semilocal search for the defect's structures."]}}